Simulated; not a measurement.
{"subject": "Diffusion of one V adatom on bare wurtzite ZnO(10-10)", "series": ["Adatoms on bare wurtzite ZnO(10-10), in which the adatom changes", "V adatoms on bare faces of compounds and semiconductors, in which the substrate changes"], "substrate": "The cell has Zn₆₄O₆₄ and one adatom, in 12.90 × 10.39 Å at 90°, and is 24.8 Å high. The slab was cut from the bulk crystal, with 4 bilayers, of which the lowest 2 are held. Its back is bare. Its lattice constants are r²SCAN+rVV10's. The clean slab was relaxed in each semilocal method, also from one random shake, which found nothing lower by over 0.02 eV.", "method": {"r²SCAN+rVV10": "Plane-wave PAW in the DFT code, with a cutoff of 570 eV (the middle of a smooth one), 2 × 2 k-points shifted off Γ, Gaussian smearing of 0.01 eV extrapolated to zero, and a dipole correction. Spin is collinear, with a free moment. Each site and saddle is converged to 0.03 eV/Å on DFT's own forces, and each saddle's DFT curvature along its path is negative or nearly zero, unless a doubt says otherwise. Forces had an SCF tolerance of 1e-6 eV an atom, which is looser than the default. Each energy had the default, and the program's search for lower electronic states.", "rev-vdW-DF2": "Converged in the same way in the same cell, with a cutoff of 510 eV. r²SCAN+rVV10's points didn't give its barriers, so it had a search of its own, from those paths.", "PBEsol": "Converged in the same way in the same cell, with a cutoff of 510 eV. r²SCAN+rVV10's points didn't give its barriers, so it had a search of its own, from those paths.", "HSE06+D3(BJ)": "Single points on r²SCAN+rVV10's structures, at 510 eV, with the search for lower electronic states. D3 has its published weights, under which its coefficients can jump along a path, so the barriers are HSE06's without it. Only each route's highest saddle was repeated.", "search": "The learned potential PET-OMat-S v1.0.0, corrected to this case's 62 r²SCAN+rVV10 points, proposed the structures. From 18 unlike places it found 4 sites and traced 8 paths between sites. Exchange with the surface's atoms isn't covered. Every energy here is DFT's, but which sites a saddle joins, and the stability of each point in other directions, rest on that corrected potential. Further rounds let routes stop at minima beneath the surface that lie above the lowest site, but DFT converged no lower route, so the sites and routes are the earlier rounds'.", "left_out": "The energies have no zero-point or thermal part, and no spin–orbit coupling. The cell is neutral, and the surface has no defects but those named."}, "known_errors": ["Against 87 measured barriers on flat faces, mostly of metals, r²SCAN+rVV10's median error is 26% (0.08 eV), more often too high than too low, which misses our mark of 20%. Between cases that share an adatom or a substrate and differ by over 0.1 eV, it has the right order in 169 of 186 pairs, with a mean error of 47% of the mean difference. The measurements have errors too, and those of different laboratories sometimes differ severalfold. Only 9 of them aren't on metals (Ge(001), Si(001), TiO2(110), graphene), and there the median error is 31% (0.09 eV), or 26% in PBEsol.", "Against 26 measured adsorption energies of metal atoms, nearly all on metals, r²SCAN+rVV10's median error is 26% (0.53 eV; always guessing the measured median gives 15%), and it binds too strongly in 21. That misses our mark of 10%.", "A harder search from other starts, begun on another potential, was made for 19 random cases of this sort (4 slower ones, on the less symmetric faces above all, had not ended, and may do worse). It changed 1 of 18 barriers by over 0.03 eV (+0.12 eV), and 3 more had a value in only one of the searches. Rearranged structures are only met by chance, and it met one over 0.1 eV below the usual search's lowest in 4 of those cases. In one its lowest site was 0.1 eV (3%) lower.", "Thicker or wider slabs of this sort weren't tried with an adatom."], "meanings": "An adsorption energy is from the clean slab and the free atom, and is negative where the atom binds. A barrier for hopping is the highest saddle on the lowest route that was found from the adatom's lowest site to a copy of it, less that site's energy. A structure counts as rearranged, and not as a site, if an atom of the slab has left its place, or if the adatom lies over 2 Å below where it would touch the slab from above (by covalent radii).", "doubts": ["Some of these results are doubtful; see the notes after them."], "energies_eV": {"barrier for hopping, in the easiest direction": {"r²SCAN+rVV10": 0.628, "rev-vdW-DF2": 0.692, "PBEsol": 0.771, "HSE06": 0.514}, "barrier for hopping, in any other direction": {"r²SCAN+rVV10": 1.613, "rev-vdW-DF2": 1.74, "PBEsol": 1.578, "HSE06": 2.025}, "adsorption energy": {"r²SCAN+rVV10": -3.507, "rev-vdW-DF2": -3.781, "PBEsol": -3.812, "HSE06+D3(BJ)": -3.276}, "adsorption energy in the rearranged structure": {"r²SCAN+rVV10": -4.222}}, "agreement_between_methods": ["They agree on the sign of each energy that more than one of them gives."], "rates_per_second": {"about": "At 25, 100, 250 and 400 °C, for crossing one copy of that saddle from the site that its barrier counts from, by transition-state theory with no tunnelling or recrossing. Every method takes r²SCAN+rVV10's prefactors, which treat the adatom alone, on a held slab, as a quantum harmonic oscillator. The prefactors haven't been checked against measurements, and an error of 0.1 eV in a barrier changes a rate 49-fold at 25 °C and 5.6-fold at 400 °C.", "hopping, in the easiest direction": {"prefactor": "4.9e12, 4.9e12, 4.9e12, 4.9e12 (from vibrations of 5.2, 6.4 and 8.0 THz at the site, and 5.6 and 9.8 THz across the saddle)", "r²SCAN+rVV10": "1.2e2, 1.6e4, 4.4e6, 9.7e7", "rev-vdW-DF2": "9.9e0, 2.2e3, 1.1e6, 3.2e7", "PBEsol": "4.6e-1, 1.9e2, 1.8e5, 8.3e6", "HSE06": "1.0e4, 5.6e5, 5.5e7, 6.9e8", "fastest_over_slowest": "2.2e4, 3.0e3, 3.0e2, 84"}, "hopping, in any other direction": {"prefactor": "4.9e12, 4.9e12, 4.9e12, 4.9e12 (assumed to be that for hopping in the easiest direction, so these rates may be tenfold off or more)", "r²SCAN+rVV10": "2.7e-15, 8.0e-10, 1.4e-3, 4.1e0", "rev-vdW-DF2": "1.9e-17, 1.5e-11, 8.5e-5, 4.6e-1", "PBEsol": "1.0e-14, 2.4e-9, 3.1e-3, 7.5e0", "HSE06": "2.9e-22, 2.2e-15, 1.5e-7, 3.4e-3", "fastest_over_slowest": "3.6e7, 1.1e6, 2.0e4, 2.2e3"}}, "routes_in_r²SCAN+rVV10": {"barrier for hopping, in the easiest direction": "The route runs along [1-210]. On the corrected potential the route has 3 moves, of 0.3, 0.3 and 2.6 Å, and advances by (3.2, 0.0) Å.", "barrier for hopping, in any other direction": "The route runs across [1-210]. On the corrected potential the route has 3 moves, of 0.3, 3.7 and 1.4 Å, and advances by (0.0, -5.2) Å."}, "sites_and_saddles_in_r²SCAN+rVV10": {"lowest site": {"nearest_neighbours_A": "1 O at 1.92, 1 O at 2.03, 1 Zn at 2.58, 1 Zn at 2.59", "height_over_the_clean_slab's_outermost_atom_A": 1.27, "most_displaced_atom_of_the_slab": "O, by 1.01 Å, with its neighbours 1 V at 1.92 Å", "adatom's_Bader_charge_e": 1.04, "adatom's_Hirshfeld_moment_muB": 2.86, "cell's_moment_muB": 3.0, "highest_filled_and_lowest_empty_level_at_the_sampled_k_points_from_the_vacuum_eV": {"r²SCAN+rVV10": [-4.31, -3.83], "HSE06+D3(BJ)": [-4.96, -3.34]}, "atoms_around_the_adatom_A": "V 0.00 0.00 0.00; O -1.19 1.08 -1.05; O 1.68 0.04 -1.14; Zn -1.24 -1.98 -1.10; Zn 0.32 0.85 -2.42; Zn 1.75 -1.85 -1.56; O 0.22 -2.64 -2.33; Zn -2.92 0.71 -2.00; Zn -1.28 3.12 -1.44; O 0.46 2.76 -2.38; Zn 3.43 0.68 -2.01; O 0.28 0.02 -4.12"}, "saddle of the hop in the easiest direction": {"energy_over_the_lowest_site_eV": 0.628, "nearest_neighbours_A": "1 O at 1.80, 1 Zn at 2.52", "height_over_the_clean_slab's_outermost_atom_A": 1.64, "most_displaced_atom_of_the_slab": "O, by 1.07 Å, with its neighbours 1 V at 1.80 Å", "adatom's_Bader_charge_e": 0.91, "adatom's_Hirshfeld_moment_muB": 2.99, "cell's_moment_muB": 3.0, "highest_filled_and_lowest_empty_level_at_the_sampled_k_points_from_the_vacuum_eV": {"r²SCAN+rVV10": [-4.73, -3.52], "HSE06+D3(BJ)": [-5.12, -3.0]}, "adatom's_rough_share_of_the_motion_along_the_path": 0.92, "atoms_around_the_adatom_A": "V 0.00 0.00 0.00; O 0.00 1.18 -1.36; Zn 0.00 -2.02 -1.51; Zn 1.68 0.80 -2.51; Zn -1.68 0.80 -2.51; O 3.18 0.06 -1.60; O -3.18 0.06 -1.60; Zn 0.00 3.23 -1.86; O 1.54 -2.57 -2.60; O -1.55 -2.57 -2.60; Zn 3.14 -1.76 -1.97; Zn -3.15 -1.76 -1.97"}, "saddle of the hop in another direction": {"energy_over_the_lowest_site_eV": 1.613, "nearest_neighbours_A": "1 O at 2.00, 1 O at 2.06, 1 Zn at 2.59, 1 Zn at 2.71", "height_over_the_clean_slab's_outermost_atom_A": 0.89, "most_displaced_atom_of_the_slab": "Zn, by 1.26 Å, with its neighbours 1 O at 1.96, 1 O at 1.97, 1 O at 2.11, 1 O at 2.16, 1 Zn at 2.42, 1 O at 2.45, 1 Zn at 2.50, 1 V at 2.59, 1 O at 2.61, 1 Zn at 2.64 Å", "adatom's_Bader_charge_e": 1.02, "adatom's_Hirshfeld_moment_muB": 3.29, "cell's_moment_muB": 3.0, "highest_filled_and_lowest_empty_level_at_the_sampled_k_points_from_the_vacuum_eV": {"r²SCAN+rVV10": [-4.03, -3.87], "HSE06+D3(BJ)": [-3.74, -3.47]}, "adatom's_rough_share_of_the_motion_along_the_path": 0.5, "atoms_around_the_adatom_A": "V 0.00 0.00 0.00; O 0.68 1.68 -0.83; O -0.74 -0.69 -1.79; Zn 0.91 0.48 -2.37; Zn -2.52 -0.06 -0.99; Zn -0.95 2.48 -1.68; O -2.50 1.81 -0.84; O 2.39 -0.77 -2.01; Zn -0.86 -2.70 -1.72; O 0.73 -3.29 -0.83; Zn 2.39 2.49 -1.50; Zn 2.33 -2.69 -1.70; Zn -0.98 -0.26 -3.83; O -0.81 1.72 -3.60; Zn 3.96 -0.02 -1.25"}, "other site 1": {"energy_over_the_lowest_site_eV": 0.065, "nearest_neighbours_A": "2 O at 1.96, 1 Zn at 2.64, 2 Zn at 2.69", "height_over_the_clean_slab's_outermost_atom_A": 1.35, "most_displaced_atom_of_the_slab": "Zn, by 0.43 Å", "adatom's_Bader_charge_e": 0.91, "adatom's_Hirshfeld_moment_muB": 2.96, "cell's_moment_muB": 3.0, "highest_filled_and_lowest_empty_level_at_the_sampled_k_points_from_the_vacuum_eV": {"r²SCAN+rVV10": [-4.35, -3.85]}, "atoms_around_the_adatom_A": "V 0.00 0.00 0.00; O 1.47 0.25 -1.27; O -1.47 0.24 -1.28; Zn 0.00 0.86 -2.49; Zn 1.48 -1.80 -1.35; Zn -1.48 -1.80 -1.35; O 0.00 -2.43 -2.45; O 0.00 2.80 -2.36; Zn -3.19 0.79 -2.12; Zn 3.18 0.79 -2.12"}, "rearranged structure": {"energy_over_the_lowest_site_eV": -0.715, "nearest_neighbours_A": "1 O at 1.83, 2 O at 1.98, 1 Zn at 2.57", "height_over_the_clean_slab's_outermost_atom_A": 1.2, "most_displaced_atom_of_the_slab": "O, by 2.08 Å, with its neighbours 1 V at 1.83 Å", "adatom's_Bader_charge_e": 1.35, "adatom's_Hirshfeld_moment_muB": 2.67, "cell's_moment_muB": 3.0, "highest_filled_and_lowest_empty_level_at_the_sampled_k_points_from_the_vacuum_eV": {"r²SCAN+rVV10": [-4.27, -3.87]}, "atoms_around_the_adatom_A": "V 0.00 0.00 0.00; O 0.06 1.83 -0.09; O 1.38 -0.62 -1.27; O -1.43 -0.64 -1.21; Zn -0.07 0.34 -2.55; Zn -1.30 2.49 -1.47; Zn 1.48 2.62 -1.14; Zn 1.57 -2.47 -1.64; Zn -1.59 -2.48 -1.62; Zn 3.17 -0.05 -2.02; Zn -3.22 -0.07 -2.00; O -0.01 -3.35 -2.20; O 3.10 1.90 -2.04; O -0.02 -0.83 -4.10; O -3.13 1.86 -2.08"}}, "in_the_other_searches": {"rev-vdW-DF2": {"lowest site": {"nearest_neighbours_A": "1 O at 1.74, 1 O at 1.86, 1 Zn at 2.53, 1 Zn at 2.57", "size_of_the_adatom's_moment_muB": 2.09}, "saddle of the easiest hop": {"nearest_neighbours_A": "1 O at 1.77, 1 Zn at 2.52", "size_of_the_adatom's_moment_muB": 2.93}}, "PBEsol": {"lowest site": {"nearest_neighbours_A": "1 O at 1.74, 1 O at 1.83, 1 Zn at 2.48, 1 Zn at 2.55", "size_of_the_adatom's_moment_muB": 2.05}, "saddle of the easiest hop": {"nearest_neighbours_A": "1 O at 1.75, 1 Zn at 2.49", "size_of_the_adatom's_moment_muB": 2.9}}}, "clean_surface": {"band_edges_on_a_Γ_centred_2x2_mesh_from_the_vacuum_eV": {"r²SCAN+rVV10": [-5.91, -4.65], "HSE06+D3(BJ)": [-6.7, -4.17]}, "the_same_at_the_k_points_of_the_adatom's_runs,_which_can_miss_the_edges": {"r²SCAN+rVV10": [-6.07, -4.2], "HSE06+D3(BJ)": [-6.86, -3.74]}}, "free_atom": {"moment_muB": {"r²SCAN+rVV10": 5.0, "rev-vdW-DF2": 5.0, "PBEsol": 5.0, "HSE06+D3(BJ)": 5.0}, "has_fractional_occupations_in": ["rev-vdW-DF2", "PBEsol"], "note": "Each is that method's lowest state, while the real atom has 3 unpaired electrons (by ASE's table)."}, "notes_on_the_results": {"doubts": ["rev-vdW-DF2 converged on a lower minimum than the one given, which the search's last paths don't include, so it may have missed a lower site.", "PBEsol converged on a lower minimum than the one given, which the search's last paths don't include, so it may have missed a lower site.", "The search met a structure in which the atom has gone beneath the surface, or displaced or reacted with its atoms, and which is 0.71 eV lower in r²SCAN+rVV10, 1.13 eV lower in rev-vdW-DF2 and 1.60 eV lower in PBEsol. So any barriers are those of a metastable adatom, and the barrier to that structure, which wasn't calculated, may be lower.", "For the saddle of the hop in another direction, the program warned in HSE06+D3(BJ) that the gap may close between the k-points."]}, "run_times": ["r²SCAN+rVV10 relaxation of a clean slab (128 atoms): 177 s on 16 vCPUs (AMD EPYC).", "search for sites and paths on the learned potential PET-OMat-S v1.0.0 (129 atoms): 376 s on 16 vCPUs (AMD EPYC).", "r²SCAN+rVV10 single points that steer the search in the DFT code, 17 runs (129 atoms): 22 to 46 s each on one H100.", "search for sites and paths on the learned potential PET-OMat-S v1.0.0, corrected to the DFT points so far, 18 runs (129 atoms): 169 to 1,309 s each on 16 vCPUs (AMD EPYC, Intel Xeon).", "r²SCAN+rVV10 points that settle a minimum, and its search for lower states, in the DFT code, 5 runs (129 atoms): 38 to 79 s each on one H100.", "r²SCAN+rVV10 points that settle a saddle, and its search for lower states, in the DFT code, 3 runs (129 atoms): 59 to 116 s each on one H100.", "r²SCAN+rVV10 single point of a clean slab, with the search for lower states, in the DFT code (128 atoms): 124 s on 16 vCPUs (AMD EPYC).", "r²SCAN+rVV10 states of a free atom in the DFT code (1 atoms): 83 s on 8 vCPUs (AMD EPYC).", "r²SCAN+rVV10 single point of a clean slab, for its band edges, in the DFT code (128 atoms): 7 s on one H200.", "r²SCAN+rVV10 single points for the adatom's vibrations in the DFT code, 2 runs (129 atoms): 33 to 40 s each on one H100.", "rev-vdW-DF2 relaxation of a clean slab, 2 runs (128 atoms): 33 to 136 s each on 16 vCPUs (AMD EPYC).", "rev-vdW-DF2 single point of a clean slab, with the search for lower states, in the DFT code (128 atoms): 88 s on 16 vCPUs (AMD EPYC).", "rev-vdW-DF2 states of a free atom in the DFT code (1 atoms): 82 s on 8 vCPUs (AMD EPYC).", "rev-vdW-DF2 points that settle a minimum, and its search for lower states, in the DFT code, 5 runs (129 atoms): 30 to 85 s each on one H100.", "rev-vdW-DF2 points that settle a saddle, and its search for lower states, in the DFT code, 3 runs (129 atoms): 54 to 95 s each on one H100.", "rev-vdW-DF2 single points that steer the search in the DFT code, 11 runs (129 atoms): 13 to 30 s each on one H100.", "PBEsol relaxation of a clean slab, 2 runs (128 atoms): 18 to 107 s each on 16 vCPUs (AMD EPYC).", "PBEsol single point of a clean slab, with the search for lower states, in the DFT code (128 atoms): 101 s on 16 vCPUs (AMD EPYC).", "PBEsol states of a free atom in the DFT code (1 atoms): 27 s on 8 vCPUs (AMD EPYC).", "PBEsol points that settle a minimum, and its search for lower states, in the DFT code, 7 runs (129 atoms): 49 to 100 s each on one H100.", "PBEsol points that settle a saddle, and its search for lower states, in the DFT code, 3 runs (129 atoms): 45 to 64 s each on one H100.", "PBEsol single points that steer the search in the DFT code, 15 runs (129 atoms): 12 to 47 s each on one H100.", "HSE06+D3(BJ) single point of a clean slab, with the search for lower states, in the DFT code (128 atoms): 51 s on one H200.", "HSE06+D3(BJ) states of a free atom in the DFT code (1 atoms): 191 s on 8 vCPUs (Intel Xeon).", "HSE06+D3(BJ) single point of a clean slab, for its band edges, in the DFT code (128 atoms): 11 s on one H200.", "HSE06+D3(BJ) single points, with the search for lower states, in the DFT code (129 atoms): 211 s on one H100."]}